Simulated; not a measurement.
{"formula": "Mg3HgO4", "space_group": "Cmmm", "property": "point defect", "of": {"defect": "Mg vacancy", "site": ["Mg", "4f", 0.25, 0.25, 0.5]}, "method": {"name": "HSE06 supercell at one k-point, with the atoms held where r²SCAN left them after a search in PBEsol, and corrected for its size", "program": "VASP 6.6.1, with our DFT code for the band gap and the permittivities, and pydefect 0.10.1 for the correction", "known_error": "This sort of defect wasn't checked systematically, but donors' levels deeper than 0.1 eV were 0.3 eV from measured ones on average, and anion vacancies' 0.5 eV; it binds localised holes less deeply than our study in r²SCAN, by up to 2 eV in the widest gaps."}, "notes": ["At a charge of 0 or above, the vacancy's holes can bond the anions around it in many ways. So further starting structures brought those anions together, or moved one towards the empty site. The most promising new structures, if any, were also relaxed in r²SCAN, and count where it finds them clearly lower. A still lower one isn't ruled out.", "The remaining notes are on the crystal's structure and ground state.", "The gap in r²SCAN is typically 20 to 30% too narrow, by our tests."], "caution": "Some of these results are doubtful; see the notes after them.", "values": {"host_band_gap_eV": 2.15, "stable_charges": null, "transition_levels": [{"charges": "0/-1", "above_valence_band_eV": null, "below_conduction_band_eV": null}, {"charges": "-1/-2", "above_valence_band_eV": null, "below_conduction_band_eV": null}]}, "structure": {"cell": {"a": 6.297, "b": 8.805, "c": 3.1}, "sites": [["Mg", "2a", 0, 0, 0], ["Mg", "4f", 0.25, 0.25, 0.5], ["Hg", "2b", 0.5, 0, 0], ["O", "4h", 0.2184, 0, 0.5], ["O", "4i", 0, 0.2371, 0]], "relaxed_in": "r²SCAN", "starting_structure": "a guess, made by putting other elements into a known structure and scaling its cell"}, "ground_state": {"method": "r²SCAN", "program": "our DFT code", "energy_above_hull_meV_per_atom": 171, "magnetic_order": "none"}, "notes_on_the_results": {"notes": ["Charges from +2 to −2 were calculated, in a supercell of 96 atoms whose images lie 10.8 Å apart. There, at one mean-value k-point, away from Γ, VASP relaxed 30 defect structures with PBEsol, and then, with r²SCAN, the best at each charge that the defect held. A relaxation stops, often at its first step in the second functional, once it is predicted to gain under 4 meV more in the first or 8 meV in the second, and that gain is counted. One that runs out of steps may have up to 50 meV left. The size correction (after Kumagai and Oba) uses a static permittivity of 18 to 22 by axis. Of two sites it is on the one that is lowest at a charge of −2, by 1.63 eV in PBEsol. Its other charges were started only there, and on another site its levels may differ.", "VASP then ran HSE06 on two of the defect's structures and on the perfect cell, with the atoms held. Those are the states that were stable in r²SCAN or might become so, and the hybrid hasn't tested any other charge. The valence-band top is the perfect cell's highest level, moved by r²SCAN's step from its k-point to the true top, and the gap of 2.1 eV is HSE06's by our DFT code. These values leave out spin–orbit coupling, which narrows the ground state's gap by 0.05 eV.", "As the Fermi level rises through the gap, the defect's charge seems to go from 0 to −1, then −2. (0/−1) isn't settled: at a charge of 0, a further hole may well be held like the one before it, but this method can't show by how much. (−1/−2) isn't settled: at a charge of −1, the study in r²SCAN, with self-interaction taken out, traps its hole, and the hybrid binds it less than that study does, and by under 0.6 eV if at all, on a structure from that study. It isn't known whether the defect can turn positive.", "Counting from the valence-band top, the study from r²SCAN's energies, in the same gap, has (0/−1) not settled; (−1/−2) at 0.67 eV. That study's energy at a charge of −1 isn't plain r²SCAN's, whose self-interaction tends to spread a carrier. The trapped hole's energy is taken from its orbital, as calculated in the same structure without that carrier.", "At a charge of −2, its 6 nearest O (at first 2.21 Å away) move about 0.25 Å outwards.", "With self-interaction taken out, the study in r²SCAN traps a hole 0.67 eV from the valence-band top, at a charge of −1. Methods can differ by half an eV or more on such a carrier, even on one structure.", "These further numbers aren't settled. A state at a charge of −1 isn't counted, since a carrier is bound less than in r²SCAN with its self-interaction taken out. If it is counted, then by HSE06's own states, at −1 and −2, (−1/−2) lies 0.29 eV above the valence-band top."]}, "run_times": {"this_property": ["Our DFT code, r²SCAN single point (8 atoms, 120 k-points): 4 s on 4 vCPUs (AMD EPYC).", "Our DFT code, HSE06 single point with band energies (8 atoms, 225 k-points, bands at 4 k-points): 50 s on 16 vCPUs (AMD EPYC).", "Our DFT code, r²SCAN single point with band energies (8 atoms, 250 k-points, bands at 4 k-points): 4 s on 4 vCPUs (AMD EPYC).", "Our DFT code, r²SCAN DFPT Γ-point phonons, permittivity and Born charges with their ground state (8 atoms, 180 k-points, further k-points of its own for the field's response): 21 s on 16 vCPUs (AMD EPYC).", "pydefect, finite-size charge corrections, 33 runs: 2 to 4 s each on 4 vCPUs, summing to 95 s.", "Its runs, timed or not, include those on the perfect crystal, and the semilocal search for the defect's structures."]}}